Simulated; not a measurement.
{"material": "amorphous SiO₂/largely crystalline HfO₂ with an oxide layer of 75% Pa and 25% Nb", "family": "dipole layers between amorphous silica and largely crystalline hafnia", "design": {"dopant": "Nb", "codopant": "Pa", "share": 75}, "added_cations_1e14_per_cm2": {"Nb": 1.81, "Pa": 5.44}, "method": "Learned potentials made this structure. NEP89 quenched the two films, and PET-MAD relaxed them, and then, with every mass set to 25 u, melted the middle of the stack at 5000 K, held it at 3200 K for 4.5 ps, cooled it to 1400 K in 9 ps and then to 100 K, and relaxed it. r²SCAN at 500 eV (PAW, Γ point, dipole correction) then relaxed it for up to 12 steps, towards 0.12 eV/Å. Atoms tagged 0 stayed where the potentials put them, and those tagged 2 moved as one body. The undoped stacks' and crystalline oxides' values were calculated beforehand in the DFT code, with the same PAW files. A threshold shift is the vacuum step of a blank, which is the same stack with a layer of HfO₂, less this stack's.", "check_against_measurements": "This method missed its check: for six elements, differences between mean shifts were 0.32 V off, where 0.25 was allowed and predicting no change gives 0.44. That supports a large change's direction, and not its size. The other quantities are unchecked. No measured shift was compared for Nb. No measured shift was compared for Pa.", "limits": "There is no silicon channel, gate metal or fixed charge, and the layer was put at the interface by hand. The potentials have no explicit long-range electrostatics. PET-MAD's energies favour large dipoles more than r²SCAN's do, so it probably exaggerates differences between layers. The slab's free faces can set its gap. The melt's height is fixed by an assumed volume for each oxide, which the added thickness mostly repeats.", "note": "This is one small glass. Its step scatters from glass to glass by 0.6 to 1.2 V, depending on the layer, so only the mean of many is a prediction. A state's shares are as the DFT code divides it among the atoms, and another division would give other shares.", "zero_of_the_shifts": "The blank only adds HfO₂ to HfO₂, which should shift nothing, yet its vacuum step lies 0.26 ± 0.05 V from that of the stack with no layer, for an unknown cause. So the zero of these shifts is unsure by about that much, and those from the blank were mostly more negative than the measured ones. This layer's mean shift is negative from the blank and positive from the stack with no layer, so the calculation doesn't show which way it moves a threshold.", "threshold_shift_of_all_cells_V": {"mean": -0.155, "standard_error": 0.06, "cells": 128, "mean_from_the_stack_with_no_layer": 0.11}, "r2SCAN": {"vacuum_step_hafnia_less_silica_eV": -1.338, "slab_gap_eV": 3.137, "highest_filled_state_shares": {"Si": 0.01, "O": 0.91, "Hf": 0.01, "Pa": 0.07, "Nb": 0.0}, "lowest_empty_state_shares": {"Si": 0.0, "O": 0.09, "Hf": 0.01, "Pa": 0.9, "Nb": 0.0}, "threshold_shift_V": -0.171, "largest_force_left_eV_per_angstrom": 0.117, "dopants": {"Nb": {"effective_coordination_number": 4.65, "oxygen_bond_angstrom": 1.904, "share_of_its_oxygens_on_Si": 0.0, "share_of_its_oxygens_on_Hf": 0.8}, "Pa": {"effective_coordination_number": 4.98, "oxygen_bond_angstrom": 2.159, "share_of_its_oxygens_on_Si": 0.24, "share_of_its_oxygens_on_Hf": 0.62}}, "Si_O_Si_bridges": 44, "oxygens_on_one_Si": 8, "O_O_bonds": 0}, "structure_from_the_learned_potentials": {"cell_angstrom": [10.5, 10.5, 30.0], "elements": "Si O O O O O O Si O Si O O Si O Si Si O O O O O O O Si O Si Si Si O Si O O Si O Si O O O Si Si O O O O O O Si Si O O O O O O Si Si O O O O O Si Si O O O O Si O Si O Si O Hf Hf O Hf Hf Hf O O Hf Hf O O Hf Hf O Hf O O O O O O O Hf O Hf Hf O O O Hf O O O O O O Hf O O Hf O O O Hf O O O Hf O O O Hf O Hf O O O O O O O Hf Hf O Hf Hf O O O O O O O O Pa Pa O O O Pa Nb Pa O O O Nb O O Pa Pa O O O O O O O O", "tags": "0001010101010001011001101010100111000001011010011110001100101100101111101222212122212212112121222111122122112211111112222221122111212121122121111111111111111111111111111111", "positions_angstrom": [[4.192, 7.309, 6.387], [10.113, 2.678, 7.063], [5.676, 0.878, 5.265], [5.444, 4.914, 11.752], [7.445, 2.252, 6.771], [4.92, 7.417, 13.126], [2.158, 2.069, 6.542], [4.44, 8.541, 12.086], [2.629, 6.923, 6.16], [9.65, 10.026, 12.564], [1.363, 6.406, 8.488], [3.004, 5.832, 10.714], [7.486, 5.762, 8.722], [6.693, 7.176, 8.609], [5.198, 10.013, 6.084], [8.124, 0.353, 9.927], [8.448, 8.192, 6.521], [7.621, 5.351, 10.296], [4.453, 8.508, 17.941], [10.499, 6.681, 6.12], [5.989, 3.708, 5.398], [3.899, 3.418, 9.995], [1.104, 7.586, 10.585], [3.377, 1.341, 7.338], [2.802, 8.528, 12.357], [1.363, 6.176, 6.86], [8.981, 3.944, 13.813], [5.959, 2.256, 6.148], [5.043, 9.992, 12.342], [1.162, 3.162, 7.224], [6.44, 9.789, 7.106], [7.876, 4.09, 12.625], [1.537, 6.137, 10.038], [9.154, 10.434, 11.089], [8.837, 1.728, 7.368], [5.156, 6.067, 6.028], [8.263, 9.516, 8.924], [6.666, 4.734, 7.768], [5.213, 7.354, 9.226], [1.11, 4.777, 12.369], [4.788, 8.552, 5.481], [4.534, 2.006, 12.162], [5.008, 5.742, 9.386], [4.737, 2.256, 7.248], [6.683, 0.756, 10.67], [1.644, 3.34, 8.779], [6.424, 5.077, 6.174], [5.793, 0.916, 12.099], [6.74, 1.301, 13.316], [2.617, 4.088, 12.654], [2.097, 2.027, 11.213], [8.926, 6.031, 8.038], [8.643, 1.626, 8.976], [3.774, 10.405, 6.754], [3.002, 2.41, 12.544], [7.093, 5.304, 11.865], [4.245, 7.67, 7.985], [7.83, 5.786, 5.673], [4.873, 8.193, 10.537], [1.404, 4.589, 6.537], [1.344, 6.366, 12.89], [1.338, 7.877, 12.138], [8.938, 6.659, 6.528], [8.978, 0.225, 6.756], [10.471, 0.789, 13.094], [2.813, 1.052, 8.835], [0.67, 4.972, 10.81], [2.606, 2.432, 9.735], [0.096, 8.712, 12.639], [4.341, 4.882, 10.531], [7.442, 6.622, 12.746], [8.029, 9.513, 7.314], [9.279, 6.795, 19.265], [9.483, 1.47, 24.308], [4.235, 9.303, 23.207], [0.736, 7.864, 24.731], [5.984, 1.468, 24.308], [0.655, 2.92, 18.894], [9.483, 6.719, 24.307], [4.918, 0.905, 18.613], [2.485, 8.186, 22.914], [7.733, 9.306, 23.21], [2.484, 6.716, 24.304], [4.172, 4.429, 21.025], [0.731, 5.423, 24.674], [0.734, 4.052, 23.205], [9.602, 5.315, 20.592], [7.729, 5.426, 24.68], [2.348, 0.51, 20.559], [8.066, 9.396, 21.11], [7.735, 2.618, 24.734], [4.6, 3.343, 16.853], [5.984, 2.938, 22.919], [6.288, 7.114, 20.185], [7.735, 7.867, 24.735], [4.233, 7.864, 24.733], [7.733, 4.056, 23.208], [9.332, 4.008, 19.066], [5.97, 9.925, 17.261], [7.769, 0.725, 14.924], [7.749, 4.622, 21.116], [2.484, 2.936, 22.913], [4.232, 2.615, 24.732], [3.617, 1.781, 17.416], [7.729, 0.176, 24.683], [9.472, 0.217, 22.723], [5.423, 5.535, 18.367], [7.453, 3.97, 16.971], [0.736, 2.614, 24.732], [2.48, 0.212, 22.722], [2.346, 5.315, 20.507], [3.362, 7.01, 20.051], [0.802, 6.662, 20.782], [7.969, 2.536, 18.354], [2.533, 2.094, 19.095], [1.596, 4.787, 18.74], [9.649, 9.374, 19.051], [0.735, 9.302, 23.206], [9.483, 8.19, 22.919], [5.979, 0.215, 22.722], [0.731, 0.173, 24.675], [4.234, 4.053, 23.206], [2.481, 5.462, 22.721], [2.145, 9.68, 18.955], [4.144, 9.526, 21.004], [5.984, 6.716, 24.307], [5.978, 5.465, 22.721], [5.935, 4.998, 20.311], [1.193, 7.496, 17.614], [7.163, 1.139, 16.954], [4.234, 0.173, 24.678], [0.711, 4.096, 21.051], [5.985, 8.189, 22.919], [6.264, 3.174, 19.442], [9.472, 5.466, 22.722], [9.55, 0.314, 20.493], [7.905, 8.296, 19.337], [9.484, 2.94, 22.919], [2.484, 1.467, 24.305], [0.71, 8.17, 19.454], [4.234, 5.422, 24.677], [1.747, 5.526, 15.399], [9.567, 0.297, 15.747], [0.775, 9.533, 21.094], [7.879, 1.49, 20.281], [4.156, 0.084, 16.348], [8.438, 9.623, 13.572], [9.689, 1.507, 18.555], [0.634, 1.346, 15.026], [0.026, 5.602, 16.551], [3.567, 7.673, 15.564], [3.994, 1.63, 21.172], [6.263, 9.627, 19.391], [7.786, 7.616, 14.758], [4.736, 8.21, 19.742], [3.499, 6.157, 14.245], [9.049, 5.22, 14.81], [6.552, 6.412, 15.792], [1.774, 1.15, 16.822], [5.825, 4.786, 16.732], [4.823, 4.858, 14.94], [9.571, 7.412, 15.87], [2.453, 9.171, 16.672], [5.798, 1.166, 20.587], [1.475, 9.692, 15.054], [0.649, 1.564, 20.654], [2.48, 1.873, 13.948], [0.269, 3.553, 16.805], [6.624, 9.542, 15.325], [7.357, 8.428, 17.474], [8.847, 2.555, 14.618], [0.024, 3.91, 13.156]]}, "structure_after_r2SCAN": {"cell_angstrom": [10.5, 10.5, 30.0], "elements": "Si O O O O O O Si O Si O O Si O Si Si O O O O O O O Si O Si Si Si O Si O O Si O Si O O O Si Si O O O O O O Si Si O O O O O O Si Si O O O O O Si Si O O O O Si O Si O Si O Hf Hf O Hf Hf Hf O O Hf Hf O O Hf Hf O Hf O O O O O O O Hf O Hf Hf O O O Hf O O O O O O Hf O O Hf O O O Hf O O O Hf O O O Hf O Hf O O O O O O O Hf Hf O Hf Hf O O O O O O O O Pa Pa O O O Pa Nb Pa O O O Nb O O Pa Pa O O O O O O O O", "tags": "0001010101010001011001101010100111000001011010011110001100101100101111101222212122212212112121222111122122112211111112222221122111212121122121111111111111111111111111111111", "positions_angstrom": [[4.192, 7.309, 6.387], [10.113, 2.678, 7.063], [5.676, 0.878, 5.265], [5.441, 4.921, 11.755], [7.445, 2.252, 6.771], [4.964, 7.416, 13.059], [2.158, 2.069, 6.542], [4.434, 8.545, 12.057], [2.629, 6.923, 6.16], [9.652, 9.982, 12.536], [1.363, 6.406, 8.488], [3.01, 5.817, 10.729], [7.486, 5.762, 8.722], [6.693, 7.176, 8.609], [5.198, 10.013, 6.084], [8.113, 0.351, 9.916], [8.448, 8.192, 6.521], [7.614, 5.346, 10.298], [4.468, 8.358, 17.711], [10.499, 6.681, 6.12], [5.989, 3.708, 5.398], [3.899, 3.414, 9.982], [1.107, 7.566, 10.569], [3.377, 1.341, 7.338], [2.8, 8.443, 12.354], [1.363, 6.176, 6.86], [8.986, 3.868, 13.779], [5.959, 2.256, 6.148], [4.95, 10.027, 12.302], [1.162, 3.162, 7.224], [6.44, 9.789, 7.106], [7.86, 4.048, 12.619], [1.549, 6.118, 10.027], [9.125, 10.412, 11.082], [8.837, 1.728, 7.368], [5.156, 6.067, 6.028], [8.263, 9.516, 8.924], [6.666, 4.734, 7.768], [5.213, 7.354, 9.226], [1.086, 4.732, 12.327], [4.788, 8.552, 5.481], [4.532, 2.031, 12.135], [4.998, 5.742, 9.376], [4.737, 2.256, 7.248], [6.66, 0.743, 10.642], [1.644, 3.34, 8.779], [6.424, 5.077, 6.174], [5.763, 0.916, 12.055], [6.717, 1.264, 13.274], [2.592, 4.056, 12.624], [2.092, 2.003, 11.201], [8.926, 6.031, 8.038], [8.643, 1.626, 8.976], [3.774, 10.405, 6.754], [2.993, 2.381, 12.534], [7.103, 5.292, 11.872], [4.245, 7.67, 7.985], [7.83, 5.786, 5.673], [4.865, 8.216, 10.513], [1.404, 4.589, 6.537], [1.313, 6.318, 12.867], [1.323, 7.836, 12.121], [8.938, 6.659, 6.528], [8.978, 0.225, 6.756], [10.497, 0.735, 13.051], [2.813, 1.052, 8.835], [0.67, 4.947, 10.772], [2.606, 2.427, 9.728], [0.072, 8.65, 12.607], [4.353, 4.871, 10.519], [7.496, 6.582, 12.774], [8.029, 9.513, 7.314], [9.323, 6.66, 19.086], [9.512, 1.288, 24.106], [4.265, 9.122, 23.005], [0.766, 7.683, 24.529], [6.013, 1.287, 24.106], [0.672, 2.733, 18.753], [9.512, 6.538, 24.105], [4.892, 0.743, 18.465], [2.514, 8.005, 22.712], [7.762, 9.125, 23.008], [2.514, 6.534, 24.102], [4.186, 4.277, 20.828], [0.76, 5.242, 24.471], [0.764, 3.871, 23.003], [9.633, 5.161, 20.386], [7.758, 5.244, 24.478], [2.406, 0.357, 20.377], [8.067, 9.235, 20.905], [7.764, 2.437, 24.532], [4.571, 3.214, 16.698], [6.014, 2.757, 22.716], [6.299, 6.963, 19.962], [7.765, 7.686, 24.532], [4.263, 7.683, 24.531], [7.762, 3.874, 23.006], [9.365, 3.915, 18.79], [5.95, 9.8, 17.076], [7.778, 0.641, 14.837], [7.79, 4.466, 20.9], [2.514, 2.755, 22.711], [4.261, 2.434, 24.53], [3.633, 1.643, 17.257], [7.759, -0.005, 24.48], [9.502, 0.035, 22.521], [5.414, 5.373, 18.208], [7.41, 3.794, 16.779], [0.766, 2.433, 24.53], [2.509, 0.03, 22.52], [2.374, 5.154, 20.315], [3.364, 6.844, 19.824], [0.833, 6.494, 20.618], [7.975, 2.426, 18.208], [2.574, 2.007, 18.948], [1.539, 4.702, 18.526], [9.677, 9.229, 18.868], [0.764, 9.121, 23.004], [9.512, 8.009, 22.717], [6.009, 0.034, 22.52], [0.76, -0.008, 24.473], [4.263, 3.872, 23.003], [2.51, 5.28, 22.519], [2.218, 9.493, 18.815], [4.205, 9.346, 20.805], [6.014, 6.535, 24.105], [6.008, 5.284, 22.519], [5.954, 4.829, 20.13], [1.259, 7.368, 17.461], [7.149, 1.007, 16.854], [4.264, -0.008, 24.476], [0.731, 3.916, 20.821], [6.014, 8.008, 22.717], [6.27, 2.987, 19.304], [9.501, 5.284, 22.52], [9.567, 0.157, 20.319], [7.94, 8.144, 19.116], [9.513, 2.759, 22.717], [2.514, 1.285, 24.103], [0.74, 8.016, 19.307], [4.263, 5.241, 24.475], [1.815, 5.42, 15.298], [9.57, 0.24, 15.691], [0.802, 9.37, 20.91], [7.914, 1.354, 20.138], [4.178, -0.029, 16.167], [8.454, 9.559, 13.546], [9.692, 1.379, 18.413], [0.611, 1.315, 14.99], [0.194, 5.432, 16.53], [3.476, 7.594, 15.374], [4.066, 1.448, 20.998], [6.292, 9.458, 19.171], [7.865, 7.538, 14.815], [4.74, 8.039, 19.511], [3.54, 6.097, 14.049], [9.11, 5.086, 14.836], [6.518, 6.28, 15.658], [1.793, 0.884, 16.758], [5.81, 4.656, 16.548], [4.763, 4.746, 14.791], [9.62, 7.248, 15.869], [2.441, 9.089, 16.507], [5.851, 0.921, 20.398], [1.427, 9.657, 14.917], [0.688, 1.382, 20.468], [2.491, 1.828, 13.938], [0.41, 3.305, 16.62], [6.622, 9.437, 15.188], [7.4, 8.279, 17.242], [8.874, 2.443, 14.525], [0.008, 3.841, 13.087]]}, "run_times": ["melt and quench of 2 cells with the learned potential PET-MAD, 64 runs (172 atoms): 2,257 to 5,533 s each on 4 vCPUs (AMD EPYC, Intel Xeon).", "r²SCAN relaxation, 128 runs (172 atoms): 308 to 2,374 s each on 16 vCPUs (AMD EPYC, Intel Xeon).", "HSE06 single point, 4 runs (172 atoms): 555 to 691 s each on 16 vCPUs (AMD EPYC)."]}